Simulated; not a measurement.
{"series": "Ions by the loss of H from PH₃₋ₙMeₙ, in the gas", "what_changes": "the number of H ligands that Me replaces, n", "about": "These values are gathered from the members' own records, and the series may have further members that aren't given here. A pair of members is compared in the methods that have both. The methods disagree on it if two put it in opposite orders, each by more than any stated margin, and it's otherwise too close to tell if one is within that margin. Signs are counted likewise. A percentage is null where the mean size is within the margin. Agreement between methods doesn't show that they're right.", "quantities": [{"quantity": "the threshold at 0 K of dissociative attachment, with the electron on what is lost, in eV", "methods_and_checks": ["A threshold is the least energy that an electron has to bring for the parts at rest, with no barrier or resonance calculated, and a negative one means that the step gives out energy. Single points in PySCF, in a triple-zeta basis with diffuse functions (quadruple zeta for CCSD(T)), on ωB97X-D3(BJ) structures, with a shared spin–orbit shift and, unless the value is vertical, zero-point energy. A member may never have been made. Each ion has the lowest form that any start reached. Other isomers weren't searched for, and may lie lower. Thresholds of attachment aren't checked against measurements."], "members": [{"member": "e⁻ + PH3 → PH2 + H⁻", "ωB97M-V": 2.74, "PBE0-D3(BJ)": 2.78, "r²SCAN-D4": 2.67, "B2GP-PLYP-D3(BJ)": 2.87, "CCSD(T)": 2.75}, {"member": "e⁻ + PH2Me → PHMe + H⁻", "ωB97M-V": 2.68, "PBE0-D3(BJ)": 2.7, "r²SCAN-D4": 2.6, "B2GP-PLYP-D3(BJ)": 2.82, "CCSD(T)": 2.7}, {"member": "e⁻ + PHMe2 → PMe2 + H⁻", "ωB97M-V": 2.63, "PBE0-D3(BJ)": 2.65, "r²SCAN-D4": 2.54, "B2GP-PLYP-D3(BJ)": 2.77, "CCSD(T)": 2.66}], "agreement": {"margin": 0.05, "all methods": {"on_each_member's_sign": {"agree": 3, "disagree": 0}, "on_each_pair's_order": {"agree": 1, "disagree": 0, "too_close_to_tell": 2}}, "PBE0-D3(BJ) against ωB97M-V": {"on_each_member's_sign": {"agree": 3, "disagree": 0}, "on_each_pair's_order": {"agree": 2, "disagree": 0, "too_close_to_tell": 1}, "mean_difference": 0.0267, "mean_absolute_difference_as_percent_of_the_mean_size": 1.0, "mean_absolute_difference_in_changes_between_members_as_percent_of_their_mean_size": 18.2}, "r²SCAN-D4 against ωB97M-V": {"on_each_member's_sign": {"agree": 3, "disagree": 0}, "on_each_pair's_order": {"agree": 2, "disagree": 0, "too_close_to_tell": 1}, "mean_difference": -0.08, "mean_absolute_difference_as_percent_of_the_mean_size": 3.0, "mean_absolute_difference_in_changes_between_members_as_percent_of_their_mean_size": 18.2}, "B2GP-PLYP-D3(BJ) against ωB97M-V": {"on_each_member's_sign": {"agree": 3, "disagree": 0}, "on_each_pair's_order": {"agree": 1, "disagree": 0, "too_close_to_tell": 2}, "mean_difference": 0.137, "mean_absolute_difference_as_percent_of_the_mean_size": 5.1, "mean_absolute_difference_in_changes_between_members_as_percent_of_their_mean_size": 9.1}, "CCSD(T) against ωB97M-V": {"on_each_member's_sign": {"agree": 3, "disagree": 0}, "on_each_pair's_order": {"agree": 1, "disagree": 0, "too_close_to_tell": 2}, "mean_difference": 0.02, "mean_absolute_difference_as_percent_of_the_mean_size": 0.7, "mean_absolute_difference_in_changes_between_members_as_percent_of_their_mean_size": 18.2}}}, {"quantity": "the threshold at 0 K of dissociative ionisation, in eV", "methods_and_checks": ["A threshold is the least energy that an electron has to bring for the parts at rest, with no barrier or resonance calculated, and a negative one means that the step gives out energy. Single points in PySCF, in a triple-zeta basis with diffuse functions (quadruple zeta for CCSD(T)), on ωB97X-D3(BJ) structures, with a shared spin–orbit shift and, unless the value is vertical, zero-point energy. A member may never have been made. Each ion has the lowest form that any start reached. Other isomers weren't searched for, and may lie lower. The check that follows covers only the members that are marked as within it. On 16 measured thresholds of dissociative ionisation (of halomethanes, three hydrides and three carbonyls), ωB97M-V is off by a mean of 0.25 eV (2.1%), which passes the limit of 3% that was set beforehand, as do its trends."], "members": [{"member": "e⁻ + PH3 → PH2⁺ + H + 2 e⁻", "ωB97M-V": 13.18, "PBE0-D3(BJ)": 13.35, "r²SCAN-D4": 13.51, "B2GP-PLYP-D3(BJ)": 13.18, "CCSD(T)": 13.26}, {"member": "e⁻ + PH2Me → PHMe⁺ + H + 2 e⁻", "ωB97M-V": 11.99, "PBE0-D3(BJ)": 12.08, "r²SCAN-D4": 12.17, "B2GP-PLYP-D3(BJ)": 12.02, "CCSD(T)": 12.12}, {"member": "e⁻ + PHMe2 → PMe2⁺ + H + 2 e⁻", "ωB97M-V": 11.16, "PBE0-D3(BJ)": 11.21, "r²SCAN-D4": 11.26, "B2GP-PLYP-D3(BJ)": 11.2, "CCSD(T)": 11.33}], "agreement": {"margin": 0.05, "all methods": {"on_each_member's_sign": {"agree": 3, "disagree": 0}, "on_each_pair's_order": {"agree": 3, "disagree": 0}}, "PBE0-D3(BJ) against ωB97M-V": {"on_each_member's_sign": {"agree": 3, "disagree": 0}, "on_each_pair's_order": {"agree": 3, "disagree": 0}, "mean_difference": 0.103, "mean_absolute_difference_as_percent_of_the_mean_size": 0.9, "mean_absolute_difference_in_changes_between_members_as_percent_of_their_mean_size": 5.9}, "r²SCAN-D4 against ωB97M-V": {"on_each_member's_sign": {"agree": 3, "disagree": 0}, "on_each_pair's_order": {"agree": 3, "disagree": 0}, "mean_difference": 0.203, "mean_absolute_difference_as_percent_of_the_mean_size": 1.7, "mean_absolute_difference_in_changes_between_members_as_percent_of_their_mean_size": 11.4}, "B2GP-PLYP-D3(BJ) against ωB97M-V": {"on_each_member's_sign": {"agree": 3, "disagree": 0}, "on_each_pair's_order": {"agree": 3, "disagree": 0}, "mean_difference": 0.0233, "mean_absolute_difference_as_percent_of_the_mean_size": 0.2, "mean_absolute_difference_in_changes_between_members_as_percent_of_their_mean_size": 2.0}, "CCSD(T) against ωB97M-V": {"on_each_member's_sign": {"agree": 3, "disagree": 0}, "on_each_pair's_order": {"agree": 3, "disagree": 0}, "mean_difference": 0.127, "mean_absolute_difference_as_percent_of_the_mean_size": 1.0, "mean_absolute_difference_in_changes_between_members_as_percent_of_their_mean_size": 4.5}}}, {"quantity": "the threshold at 0 K of dissociative attachment, with the electron on what remains, in eV", "methods_and_checks": ["A threshold is the least energy that an electron has to bring for the parts at rest, with no barrier or resonance calculated, and a negative one means that the step gives out energy. Single points in PySCF, in a triple-zeta basis with diffuse functions (quadruple zeta for CCSD(T)), on ωB97X-D3(BJ) structures, with a shared spin–orbit shift and, unless the value is vertical, zero-point energy. A member may never have been made. Each ion has the lowest form that any start reached. Other isomers weren't searched for, and may lie lower. Thresholds of attachment aren't checked against measurements."], "members": [{"member": "e⁻ + PH3 → PH2⁻ + H", "ωB97M-V": 2.28, "PBE0-D3(BJ)": 2.22, "r²SCAN-D4": 2.23, "B2GP-PLYP-D3(BJ)": 2.28, "CCSD(T)": 2.25}, {"member": "e⁻ + PH2Me → PHMe⁻ + H", "ωB97M-V": 2.58, "PBE0-D3(BJ)": 2.53, "r²SCAN-D4": 2.54, "B2GP-PLYP-D3(BJ)": 2.57, "CCSD(T)": 2.54}, {"member": "e⁻ + PHMe2 → PMe2⁻ + H", "ωB97M-V": 2.79, "PBE0-D3(BJ)": 2.76, "r²SCAN-D4": 2.76, "B2GP-PLYP-D3(BJ)": 2.77, "CCSD(T)": 2.75}], "agreement": {"margin": 0.05, "all methods": {"on_each_member's_sign": {"agree": 3, "disagree": 0}, "on_each_pair's_order": {"agree": 3, "disagree": 0}}, "PBE0-D3(BJ) against ωB97M-V": {"on_each_member's_sign": {"agree": 3, "disagree": 0}, "on_each_pair's_order": {"agree": 3, "disagree": 0}, "mean_difference": -0.0467, "mean_absolute_difference_as_percent_of_the_mean_size": 1.8, "mean_absolute_difference_in_changes_between_members_as_percent_of_their_mean_size": 5.9}, "r²SCAN-D4 against ωB97M-V": {"on_each_member's_sign": {"agree": 3, "disagree": 0}, "on_each_pair's_order": {"agree": 3, "disagree": 0}, "mean_difference": -0.04, "mean_absolute_difference_as_percent_of_the_mean_size": 1.6, "mean_absolute_difference_in_changes_between_members_as_percent_of_their_mean_size": 3.9}, "B2GP-PLYP-D3(BJ) against ωB97M-V": {"on_each_member's_sign": {"agree": 3, "disagree": 0}, "on_each_pair's_order": {"agree": 3, "disagree": 0}, "mean_difference": -0.01, "mean_absolute_difference_as_percent_of_the_mean_size": 0.4, "mean_absolute_difference_in_changes_between_members_as_percent_of_their_mean_size": 3.9}, "CCSD(T) against ωB97M-V": {"on_each_member's_sign": {"agree": 3, "disagree": 0}, "on_each_pair's_order": {"agree": 3, "disagree": 0}, "mean_difference": -0.0367, "mean_absolute_difference_as_percent_of_the_mean_size": 1.4, "mean_absolute_difference_in_changes_between_members_as_percent_of_their_mean_size": 2.0}}}]}